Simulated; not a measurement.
{"formula": "Ti3NiIr2In2Ga", "space_group": "Amm2", "property": "Mössbauer parameters", "of": {"nucleus": "193Ir"}, "method": {"name": "r²SCAN", "program": "dft", "known_error": "These runs use's own PAW data, which differ from the ground state's."}, "notes": ["Spin–orbit coupling is left out, which can move the gradients at and beside Ir and In. In our tests it moved some heavy elements' by next to nothing, and Bi's in Bi₂Se₃ by over half."], "values": {"sites": {"Ir": {"isomer_shift_mm_per_s": 1.03, "quadrupole_splitting_mm_per_s": 3.5, "Vzz_1e21_V_per_m2": 22.2, "asymmetry": 0.38, "Vzz_axis": "along a"}}}, "structure": {"cell": {"a": 3.057, "b": 12.639, "c": 7.386}, "sites": [["Ti", "2a", 0, 0, 0], ["Ti", "4d", 0, 0.1912, 0.389], ["Ni", "2a", 0, 0, 0.5569], ["Ir", "4e", 0.5, 0.1652, 0.0962], ["In", "4e", 0.5, 0.1304, 0.7256], ["Ga", "2b", 0.5, 0, 0.3132]], "relaxed_in": "r²SCAN", "starting_structure": "a calculated one from the Open Quantum Materials Database"}, "ground_state": {"method": "r²SCAN", "program": "dft", "energy_above_hull_meV_per_atom": 16, "magnetic_order": "none"}, "notes_on_the_results": {"notes": ["The parameters are for atoms at rest. Velocities are for the γ ray of 73 keV. The splitting has the sign of eQVzz, for the ground level's tabulated quadrupole moment Q of +751 mb (Stone, IAEA, INDC(NDS)-0833, 2021).", "By Löwdin's projections in the DFT code, Ir's d orbitals hold 8.00 electrons, and dxy + dx²−y² − (dxz + dyz)/2 − dz² is +0.10, with z along the axis of Vzz. These counts move charge from anions to cations, so they compare only between sites with like neighbours, and to about 0.03 electron. A positive imbalance makes Vzz more positive, but uneven p orbitals, which aren't counted, often outweigh it.", "The isomer shift is against Ir metal, from the density at the nucleus by a straight line that is fitted to the measured shifts of 7 sites. So few sites make the known error itself unsure, and five of them are complex ions, which we calculated in salts of our own choice."]}, "run_times": {"this_property": ["r²SCAN single point with electric field gradients (9 atoms, 2,880 k-points): 40 s on 16 vCPUs (Intel Xeon).", "r²SCAN single point with electric field gradients on a coarser k-mesh as a check (9 atoms, 1,320 k-points): 53 s on 4 vCPUs (Intel Xeon).", "r²SCAN single point (9 atoms, 624 k-points): 56 s on 4 vCPUs (AMD EPYC).", "Together these used 18 vCPU-minutes."]}}